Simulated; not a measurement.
{"material": "amorphous SiO₂/largely crystalline HfO₂ with an oxide layer of 50% B and 50% Ra", "family": "dipole layers between amorphous silica and largely crystalline hafnia", "design": {"dopant": "Ra", "codopant": "B", "share": 50}, "added_cations_1e14_per_cm2": {"B": 3.63, "Ra": 3.63}, "method": "Learned potentials made this structure. NEP89 quenched the two films, and PET-MAD relaxed them, and then, with every mass set to 25 u, melted the middle of the stack at 5000 K, held it at 3200 K for 4.5 ps, cooled it to 1400 K in 9 ps and then to 100 K, and relaxed it. r²SCAN at 500 eV (PAW, Γ point, dipole correction) then relaxed it for up to 12 steps, towards 0.12 eV/Å. Atoms tagged 0 stayed where the potentials put them, and those tagged 2 moved as one body. The undoped stacks' and crystalline oxides' values were calculated beforehand in the DFT code, with the same PAW files. A threshold shift is the vacuum step of a blank, which is the same stack with a layer of HfO₂, less this stack's.", "check_against_measurements": "This method missed its check: for six elements, differences between mean shifts were 0.32 V off, where 0.25 was allowed and predicting no change gives 0.44. That supports a large change's direction, and not its size. The other quantities are unchecked. No measured shift was compared for B. No measured shift was compared for Ra.", "limits": "There is no silicon channel, gate metal or fixed charge, and the layer was put at the interface by hand. The potentials have no explicit long-range electrostatics. PET-MAD's energies favour large dipoles more than r²SCAN's do, so it probably exaggerates differences between layers. The slab's free faces can set its gap. The melt's height is fixed by an assumed volume for each oxide, which the added thickness mostly repeats.", "note": "This is one small glass. Its step scatters from glass to glass by 0.6 to 1.2 V, depending on the layer, so only the mean of many is a prediction. A state's shares are as the DFT code divides it among the atoms, and another division would give other shares.", "zero_of_the_shifts": "The blank only adds HfO₂ to HfO₂, which should shift nothing, yet its vacuum step lies 0.26 ± 0.05 V from that of the stack with no layer, for an unknown cause. So the zero of these shifts is unsure by about that much, and those from the blank were mostly more negative than the measured ones.", "threshold_shift_of_all_cells_V": {"mean": -0.933, "standard_error": 0.08, "cells": 128, "mean_from_the_stack_with_no_layer": -0.669}, "r2SCAN": {"vacuum_step_hafnia_less_silica_eV": -0.794, "slab_gap_eV": 4.13, "highest_filled_state_shares": {"Si": 0.0, "O": 0.95, "Hf": 0.04, "B": 0.0, "Ra": 0.01}, "lowest_empty_state_shares": {"Si": 0.0, "O": 0.46, "Hf": 0.54, "B": 0.0, "Ra": 0.0}, "threshold_shift_V": -0.746, "largest_force_left_eV_per_angstrom": 0.088, "dopants": {"B": {"effective_coordination_number": 2.98, "oxygen_bond_angstrom": 1.367, "share_of_its_oxygens_on_Si": 0.11, "share_of_its_oxygens_on_Hf": 0.56}, "Ra": {"effective_coordination_number": 6.26, "oxygen_bond_angstrom": 2.808, "share_of_its_oxygens_on_Si": 0.17, "share_of_its_oxygens_on_Hf": 0.78}}, "Si_O_Si_bridges": 46, "oxygens_on_one_Si": 4, "O_O_bonds": 0}, "structure_from_the_learned_potentials": {"cell_angstrom": [10.5, 10.5, 30.0], "elements": "Si O Si O O O O Si Si Si O Si Si O O O O O Si O O O Si Si O O Si O O Si Si O Si O O O O O Si O O Si O O O O O Si Si O O O O Si Si O O O O O O Si Si O O O O Si O Si O O O Hf Hf O Hf Hf O Hf Hf O O O O O O O O O Hf Hf Hf O O O O O O O Hf Hf Hf Hf O O O O Hf O O O Hf O O Hf O O O O O Hf O O O O O Hf O O O O Hf O Hf Hf Hf Hf O O O O O Hf B O O B Ra Ra O O O B Ra O B O Ra O O O", "tags": "111110010000110110011101010101100001001110000101001011000001110010111011222111211211211111222111121211121212111112122212112122121112111112111221111111111111111111", "positions_angstrom": [[6.392, 6.834, 9.886], [10.433, 10.086, 12.459], [2.217, 5.092, 11.844], [3.538, 1.152, 12.568], [7.315, 0.242, 10.179], [4.228, 0.771, 6.264], [3.615, 0.023, 8.618], [10.175, 6.346, 10.41], [8.544, 1.323, 6.38], [1.654, 8.799, 6.884], [7.317, 7.693, 6.361], [6.32, 3.353, 6.416], [7.694, 4.566, 11.179], [7.216, 3.343, 10.236], [10.498, 6.438, 8.805], [3.856, 4.279, 14.859], [9.056, 5.196, 10.629], [3.289, 8.769, 6.715], [4.272, 9.977, 7.233], [6.787, 8.276, 10.376], [0.223, 2.257, 11.546], [6.617, 5.784, 11.127], [1.027, 1.058, 6.095], [5.812, 2.954, 9.476], [3.034, 5.487, 8.281], [5.062, 1.816, 10.347], [7.544, 6.204, 7.003], [9.778, 7.747, 11.156], [8.376, 9.32, 8.244], [4.932, 1.174, 11.868], [7.519, 2.328, 13.132], [3.107, 3.1, 7.39], [0.102, 6.146, 7.225], [7.594, 2.522, 5.831], [7.888, 10.376, 5.964], [8.505, 1.355, 12.319], [9.104, 5.886, 6.696], [1.35, 9.315, 8.426], [1.508, 2.602, 10.578], [9.824, 0.281, 10.11], [0.903, 5.766, 11.268], [2.081, 4.222, 7.925], [1.308, 1.248, 7.701], [0.946, 4.78, 6.918], [2.177, 1.953, 5.317], [2.384, 3.498, 11.598], [8.712, 1.345, 8.024], [6.901, 9.59, 11.261], [7.343, 9.203, 6.964], [6.665, 4.953, 6.423], [5.988, 2.05, 12.793], [1.139, 9.95, 5.837], [5.537, 10.132, 11.889], [4.004, 5.599, 9.565], [8.544, 0.18, 9.148], [5.803, 9.532, 7.356], [6.145, 2.661, 7.894], [0.892, 7.412, 6.575], [7.179, 6.339, 8.582], [7.891, 3.926, 12.709], [1.36, 3.567, 9.269], [9.87, 0.882, 11.614], [2.012, 0.276, 8.812], [4.918, 3.121, 5.579], [3.538, 6.679, 16.45], [10.025, 1.533, 5.735], [1.957, 1.091, 10.197], [9.531, 8.622, 12.548], [4.885, 4.264, 9.533], [3.613, 2.255, 6.09], [4.868, 6.931, 9.386], [7.984, 9.201, 12.425], [2.166, 9.661, 22.834], [9.172, 7.989, 23.965], [0.433, 5.553, 22.356], [0.478, 6.429, 20.44], [9.131, 2.594, 21.732], [0.868, 3.895, 19.061], [9.181, 4.563, 22.862], [4.051, 5.861, 18.406], [5.623, 8.065, 20.259], [7.423, 6.744, 24.092], [7.439, 6.269, 20.295], [7.442, 3.663, 21.282], [5.67, 1.597, 23.539], [0.13, 9.116, 20.264], [7.375, 1.18, 21.603], [8.067, 3.504, 17.018], [0.337, 2.332, 17.983], [5.77, 4.851, 18.13], [3.913, 0.262, 23.371], [7.414, 0.261, 23.383], [5.669, 7.998, 23.958], [3.807, 8.981, 20.652], [3.92, 3.673, 21.32], [7.773, 2.274, 14.726], [2.401, 7.406, 18.53], [3.924, 9.184, 24.675], [4.918, 6.458, 14.512], [9.173, 1.593, 23.555], [0.457, 0.587, 19.394], [8.078, 4.348, 15.21], [3.887, 0.411, 19.626], [3.933, 5.556, 22.355], [4.086, 6.271, 20.387], [2.172, 1.597, 23.537], [5.248, 7.604, 18.341], [2.161, 7.09, 22.158], [7.818, 5.409, 18.253], [3.879, 1.166, 21.576], [7.414, 0.821, 17.558], [5.615, 9.925, 19.359], [2.226, 2.637, 21.787], [5.683, 4.57, 22.852], [7.636, 9.071, 20.282], [0.412, 0.259, 23.382], [5.663, 7.089, 22.152], [3.922, 6.742, 24.095], [10.417, 1.973, 15.303], [0.418, 9.179, 24.683], [1.79, 9.061, 16.116], [7.258, 0.58, 19.602], [7.412, 9.182, 24.683], [4.587, 8.576, 15.608], [2.182, 4.567, 22.853], [0.423, 6.738, 24.101], [9.096, 1.622, 19.815], [7.438, 5.554, 22.354], [0.445, 3.687, 21.125], [10.11, 4.336, 14.943], [6.123, 4.442, 14.759], [5.671, 9.662, 22.823], [9.235, 1.668, 16.977], [9.934, 10.462, 17.736], [3.253, 8.874, 17.283], [9.137, 7.709, 20.162], [5.671, 2.7, 21.731], [2.168, 7.993, 23.963], [2.147, 9.925, 19.047], [3.996, 0.274, 17.528], [0.438, 1.143, 21.555], [9.175, 7.086, 22.157], [9.166, 9.657, 22.837], [1.931, 8.084, 20.313], [2.593, 4.309, 14.366], [9.669, 4.768, 18.651], [1.77, 3.316, 14.831], [4.328, 7.24, 15.483], [0.383, 6.929, 16.228], [7.143, 8.736, 16.399], [3.419, 5.8, 11.064], [7.923, 6.016, 16.263], [8.748, 7.302, 18.256], [4.975, 5.092, 14.672], [5.304, 2.452, 16.773], [2.219, 5.267, 13.462], [0.385, 3.222, 15.011], [2.122, 2.013, 19.774], [1.938, 0.33, 14.24], [5.629, 1.902, 19.735], [2.478, 4.595, 18.22], [9.838, 7.956, 13.945]]}, "structure_after_r2SCAN": {"cell_angstrom": [10.5, 10.5, 30.0], "elements": "Si O Si O O O O Si Si Si O Si Si O O O O O Si O O O Si Si O O Si O O Si Si O Si O O O O O Si O O Si O O O O O Si Si O O O O Si Si O O O O O O Si Si O O O O Si O Si O O O Hf Hf O Hf Hf O Hf Hf O O O O O O O O O Hf Hf Hf O O O O O O O Hf Hf Hf Hf O O O O Hf O O O Hf O O Hf O O O O O Hf O O O O O Hf O O O O Hf O Hf Hf Hf Hf O O O O O Hf B O O B Ra Ra O O O B Ra O B O Ra O O O", "tags": "111110010000110110011101010101100001001110000101001011000001110010111011222111211211211111222111121211121212111112122212112122121112111112111221111111111111111111", "positions_angstrom": [[6.389, 6.882, 9.869], [10.44, 10.103, 12.45], [2.236, 5.215, 11.812], [3.578, 1.376, 12.524], [7.297, 0.29, 10.141], [4.228, 0.771, 6.264], [3.615, 0.023, 8.618], [10.184, 6.422, 10.399], [8.544, 1.323, 6.38], [1.654, 8.799, 6.884], [7.317, 7.693, 6.361], [6.32, 3.353, 6.416], [7.738, 4.627, 11.109], [7.258, 3.405, 10.172], [10.498, 6.438, 8.805], [4.047, 4.514, 14.639], [9.1, 5.247, 10.578], [3.289, 8.769, 6.715], [4.272, 9.977, 7.233], [6.74, 8.336, 10.346], [0.254, 2.261, 11.536], [6.651, 5.838, 11.107], [1.027, 1.058, 6.095], [5.841, 3.006, 9.46], [3.034, 5.487, 8.281], [5.094, 1.878, 10.319], [7.544, 6.204, 7.003], [9.746, 7.818, 11.114], [8.376, 9.32, 8.244], [4.977, 1.289, 11.858], [7.604, 2.427, 13.091], [3.107, 3.1, 7.39], [0.102, 6.146, 7.225], [7.594, 2.522, 5.831], [7.888, 10.376, 5.964], [8.535, 1.382, 12.309], [9.104, 5.886, 6.696], [1.35, 9.315, 8.426], [1.537, 2.638, 10.591], [9.823, 0.284, 10.105], [0.937, 5.913, 11.243], [2.081, 4.222, 7.925], [1.308, 1.248, 7.701], [0.946, 4.78, 6.918], [2.177, 1.953, 5.317], [2.346, 3.612, 11.599], [8.712, 1.345, 8.024], [6.861, 9.653, 11.233], [7.343, 9.203, 6.964], [6.665, 4.953, 6.423], [6.075, 2.148, 12.743], [1.139, 9.95, 5.837], [5.524, 10.228, 11.878], [4.029, 5.64, 9.529], [8.544, 0.18, 9.148], [5.803, 9.532, 7.356], [6.145, 2.661, 7.894], [0.892, 7.412, 6.575], [7.179, 6.339, 8.582], [8.024, 3.982, 12.602], [1.363, 3.578, 9.263], [9.893, 0.896, 11.608], [2.012, 0.276, 8.812], [4.918, 3.121, 5.579], [3.763, 6.913, 16.105], [10.025, 1.533, 5.735], [1.985, 1.129, 10.176], [9.501, 8.684, 12.51], [4.928, 4.322, 9.493], [3.613, 2.255, 6.09], [4.879, 6.976, 9.322], [7.962, 9.279, 12.369], [2.293, 10.054, 22.47], [9.299, 8.383, 23.6], [0.56, 5.946, 21.992], [0.598, 6.852, 20.094], [9.256, 2.97, 21.356], [0.989, 4.222, 18.702], [9.309, 4.957, 22.497], [4.191, 6.197, 18.073], [5.742, 8.436, 19.896], [7.55, 7.138, 23.728], [7.569, 6.647, 19.951], [7.571, 4.053, 20.912], [5.797, 1.991, 23.174], [0.216, 9.514, 19.871], [7.512, 1.575, 21.243], [8.189, 3.876, 16.77], [0.436, 2.711, 17.587], [5.907, 5.205, 17.835], [4.04, 0.655, 23.007], [7.541, 0.655, 23.019], [5.797, 8.391, 23.594], [3.926, 9.353, 20.318], [4.044, 4.056, 20.965], [7.864, 2.464, 14.676], [2.597, 7.783, 18.21], [4.052, 9.577, 24.31], [5.038, 6.713, 14.112], [9.3, 1.987, 23.19], [0.573, 0.959, 18.996], [8.222, 4.679, 14.946], [3.999, 0.784, 19.274], [4.06, 5.95, 21.99], [4.243, 6.628, 20.049], [2.299, 1.991, 23.172], [5.344, 7.965, 17.995], [2.288, 7.484, 21.793], [7.942, 5.767, 17.944], [3.987, 1.557, 21.215], [7.525, 1.11, 17.248], [5.71, 10.29, 19.022], [2.348, 3.031, 21.433], [5.81, 4.963, 22.487], [7.749, 9.443, 19.954], [0.539, 0.653, 23.017], [5.79, 7.483, 21.788], [4.049, 7.136, 23.731], [10.462, 2.317, 14.962], [0.545, 9.573, 24.319], [2.077, 9.2, 15.806], [7.355, 0.916, 19.25], [7.539, 9.576, 24.319], [4.876, 8.808, 15.295], [2.309, 4.961, 22.489], [0.55, 7.132, 23.737], [9.206, 2.002, 19.417], [7.565, 5.947, 21.99], [0.566, 4.083, 20.774], [10.267, 4.683, 14.692], [6.296, 4.741, 14.397], [5.799, 10.056, 22.458], [9.267, 2.021, 16.652], [10.08, 10.828, 17.339], [3.564, 9.17, 16.954], [9.257, 8.095, 19.798], [5.801, 3.089, 21.364], [2.296, 8.386, 23.599], [2.262, 10.312, 18.751], [4.063, 0.643, 17.179], [0.547, 1.528, 21.191], [9.302, 7.48, 21.792], [9.293, 10.05, 22.473], [2.047, 8.491, 19.95], [2.742, 4.561, 14.284], [9.816, 5.158, 18.328], [1.913, 3.61, 14.806], [4.547, 7.496, 15.141], [0.655, 7.063, 16.106], [7.565, 9.001, 15.854], [3.461, 5.857, 11.018], [8.01, 6.32, 15.951], [8.872, 7.666, 17.905], [5.126, 5.36, 14.336], [5.469, 2.81, 16.505], [2.301, 5.508, 13.401], [0.506, 3.55, 14.798], [2.212, 2.421, 19.42], [1.954, 0.633, 14.235], [5.746, 2.267, 19.39], [2.55, 5.009, 17.865], [9.689, 8.011, 13.917]]}, "run_times": ["melt and quench of 2 cells with the learned potential PET-MAD, 64 runs (162 atoms): 3,363 to 5,382 s each on 4 vCPUs (AMD EPYC).", "r²SCAN relaxation, 128 runs (162 atoms): 277 to 1,927 s each on 16 vCPUs (AMD EPYC, Intel Xeon).", "HSE06 single point, 4 runs (162 atoms): 402 to 919 s each on 16 vCPUs (AMD EPYC, Intel Xeon)."]}